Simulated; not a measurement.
{"formula": "Mg4Ta2O9", "space_group": "P-3c1", "property": "the band gap in the modified Becke–Johnson potential, a semilocal stand-in for a hybrid", "method": {"name": "the mBJ potential, starting from the crystal as relaxed in r²SCAN", "program": "VASP 6.6.1", "run_in": "mBJ", "in_general": "Tran and Blaha's potential (2009) is made for gaps. It is self-consistent on the ground state's structure and magnetic order, without spin–orbit coupling. In our tests against measured gaps, it erred by 0.2 eV without bias for 29 common s–p semiconductors, where r²SCAN was 0.55 too low. mBJ averaged 0.7 too low for wide-gap insulators, 0.4 for empty d shells and 1.3 for copper(I). Open d shells can be far off. VASP gives the potential and its levels, and our own scripts find the band edges.", "caveats": ["The authors of mBJ fitted its two parameters to the measured band gaps of 23 solids, and this crystal may have been among them."]}, "values": {"band_gap_in_mBJ_in_eV": 5.89, "excess_of_the_least_direct_gap_over_the_band_gap_in_mBJ_in_eV": 0.02}, "structure": {"cell": {"a": 5.155, "c": 14.029}, "sites": [["Mg", "4d", "1/3", "2/3", 0.0162], ["Mg", "4d", "1/3", "2/3", 0.3094], ["Ta", "4c", 0, 0, 0.1427], ["O", "6f", 0.2885, 0, 0.25], ["O", "12g", 0.0287, 0.3467, 0.9153]], "relaxed_in": "r²SCAN", "starting_structure": "a measured one from the Crystallography Open Database"}, "notes_on_the_results": {"notes": ["Band gap in mBJ, by VASP, on the structure that r²SCAN gave: 5.89 eV, indirect, from K to Γ. The least direct gap is 5.91 eV, at Γ.", "The potential's strength c, which follows from the cell's mean of |∇ρ|/ρ, is 1.44. Becke and Johnson's own potential has c = 1.", "Band gap in r²SCAN itself, by our DFT code in the ground state: 4.85 eV, direct, at Γ."]}, "run_times": {"this_calculation": ["VASP, mBJ ground state and band-edge search (30 atoms, 36 k-points): 5.3 min on 16 vCPUs (Intel Xeon)."]}}